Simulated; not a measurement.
{"formula": "ScPtIn", "space_group": "P-62m", "property": "relaxed structure and formation energy", "method": {"name": "r²SCAN", "program": "dft", "known_error": "On alloys and other crystals with few anions or none in our tests, it missed measured formation enthalpies by 0.05 eV per atom and volumes by 1.5% on average."}, "notes": ["A learned potential took the relaxation's first steps, and DFT finished it. No distortion of lower symmetry was looked for, except any that an order of spins or orbitals brings, so the crystal may be unstable against one.", "The values with spin–orbit coupling rest on a further run, with no atom moved. All the others leave it out.", "The hull is built from a list of measured and predicted phases of these elements, in the same method. Most of those were relaxed by a learned potential and then loosely by DFT, which in a few left the potential's cell as it was.", "In our tests the cohesive energies of 22 transition metals missed by 0.4 eV per atom on average, and a compound carries its elements' errors in proportion.", "The states at the Fermi level are averaged over about 0.1 eV.", "A label such as Pt1 counts that element's sites, in the structure's order.", "The formation energy is relative to hcp Sc (ferromagnetic in r²SCAN, unlike the real metal; the moments lower it by about 40 meV per atom), fcc Pt and tetragonal In."], "caution": "Some of these results are doubtful; see the notes after them.", "values": {"formation_energy_eV_per_atom": -1.027, "energy_above_hull_meV_per_atom": 0, "cohesive_energy_eV_per_atom": 5.06, "band_gap_eV": 0.0, "states_at_fermi_level_per_eV_per_atom": 0.75, "unenhanced_sommerfeld_coefficient_mJ_per_K2_per_mol_of_atoms": 1.77, "density_g_per_cm3": 10.12, "volume_Å3_per_atom": 19.4, "magnetic_order": "none", "formation_energy_with_spin_orbit_eV_per_atom": -1.018, "band_gap_with_spin_orbit_eV": 0.0, "states_at_fermi_level_with_spin_orbit_per_eV_per_atom": 0.66, "dimensions_of_bonding": 3, "is_polar": false, "nearest_neighbours_Å": {"Pt–In": 2.71, "Sc–Pt": 2.91}, "neighbours": {"Sc": "5 Pt (4 at 2.91 and 1 at 3.02 Å), 6 In (2 at 3.04 and 4 at 3.20 Å) and 2 Sc at 3.53 Å", "Pt1": "6 In at 2.71 Å and 3 Sc at 3.02 Å", "Pt2": "3 In at 2.78 Å and 6 Sc at 2.91 Å", "In": "4 Pt (2 at 2.71 and 2 at 2.78 Å) and 6 Sc (2 at 3.04 and 4 at 3.20 Å)"}, "shortest_distances_of_other_pairs_Å": {"Pt–Pt": 3.53, "In–In": 3.53}, "lowest_mixture_of_other_formulas": [{"formula": "Sc2Pt2In", "space_group": "P4/mbm", "share_of_atoms": 0.476, "formation_energy_eV_per_atom": -1.142, "structure_is_by_analogy": true}, {"formula": "Sc3Pt2In3", "space_group": "P-62m", "share_of_atoms": 0.381, "formation_energy_eV_per_atom": -0.958, "structure_is_from": "OQMD"}, {"formula": "PtIn2", "space_group": "Fm-3m", "share_of_atoms": 0.143, "formation_energy_eV_per_atom": -0.608, "structure_is_from": "the Materials Project"}], "energy_above_that_mixture_meV_per_atom": -31}, "structure": {"cell": {"a": 7.562, "c": 3.527}, "sites": [["Sc", "3f", 0.3994, 0, 0], ["Pt", "1a", 0, 0, 0], ["Pt", "2d", "1/3", "2/3", 0.5], ["In", "3g", 0.7274, 0, 0.5]], "relaxed_in": "r²SCAN", "before_relaxation": {"source": "a calculated one from the Materials Project", "space_group": "P-62m", "cell": {"a": 7.601, "c": 3.5}, "sites": [["Sc", "3f", 0.3981, 0, 0], ["Pt", "1a", 0, 0, 0], ["Pt", "2d", "1/3", "2/3", 0.5], ["In", "3g", 0.7258, 0, 0.5]]}}, "notes_on_the_results": {"notes": ["Learned potentials relaxed some other structures of this formula and put them higher, and DFT didn't calculate them, so one may still be lower. The nearest is in space group Pnma, and is estimated to lie about 35 meV per atom higher.", "The relaxed crystal is itself among the listed phases, one from the Materials Project, and the Materials Project or the COD lists a sample in its space group.", "No lower state came from starting with parallel or opposed spins."]}, "run_times": {"relaxation_and_ground_state": ["r²SCAN single point, 15 runs: from 16 s (9 atoms, 360 k-points, light settings) to 9.8 min (18 atoms, 180 k-points, spin-polarised, light settings) on 4 vCPUs, summing to 29 min.", "r²SCAN single point (18 atoms, 180 k-points, spin-polarised, light settings): 15 s on one H100 GPU.", "r²SCAN single point (18 atoms, 5×5×5 k-mesh, spin-polarised, light settings): 26 s on 16 vCPUs (AMD EPYC).", "r²SCAN relaxation (9 atoms, 275 k-points, 6 steps): 46 s on 4 vCPUs (AMD EPYC).", "r²SCAN relaxation (9 atoms, 686 k-points, 5 steps): 30 s on 16 vCPUs (AMD EPYC).", "r²SCAN single point with band energies (9 atoms, 297 k-points, bands at 140 k-points): 23 s on 16 vCPUs (Intel Xeon).", "r²SCAN single point with density of states (9 atoms, 128 k-points, 1,024-point k-mesh for the density of states): 15 s on 4 vCPUs (AMD EPYC).", "r²SCAN+SOC single point with density of states (9 atoms, 128 k-points, 1,024-point k-mesh for the density of states): 77 s on 16 vCPUs (Intel Xeon).", "Together these used 2.7 vCPU-hours and 15 s of an H100."]}}